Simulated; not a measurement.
{"formula": "CaThCl6", "space_group": "R-3", "property": "electric field gradients and quadrupole couplings", "method": {"name": "r²SCAN+rVV10", "program": "dft", "known_error": "In our tests on 74 crystals, 83 quadrupole couplings of various elements lay typically 10% from the measured ones, and within 25% four times in five, though small ones can be far off."}, "notes": ["The gradients are for atoms at rest. Vzz is the tensor's principal value of largest size. A coupling is the size of eQVzz/h, for the isotope's tabulated quadrupole moment Q (Stone, IAEA, INDC(NDS)-0833, 2021).", "Spin–orbit coupling is left out, which can move the gradients at and beside Th. In our tests it moved some heavy elements' by next to nothing, and Bi's in Bi₂Se₃ by over half.", "We haven't compared a gradient at Th with measurement, so the known error doesn't cover it.", "The remaining notes are on the crystal's structure and ground state.", "The gap of a halide in r²SCAN+rVV10 is typically 25 to 35% too narrow, by our tests.", "With spin–orbit coupling a gap in r²SCAN+rVV10 is usually too narrow, so it needn't be nearer the real one than the gap without."], "values": {"sites": {"Ca": {"Vzz_1e21_V_per_m2": -0.116, "asymmetry": 0.0, "isotope": "43Ca", "quadrupole_coupling_size_MHz": 0.115, "highest_NQR_line_MHz": 0.025}, "Th": {"Vzz_1e21_V_per_m2": -3.09, "asymmetry": 0.0, "isotope": "229Th", "quadrupole_coupling_size_MHz": 232, "highest_NQR_line_MHz": 69.7}, "Cl": {"Vzz_1e21_V_per_m2": 4.71, "asymmetry": 0.34, "Vzz_axis": "at 21° to its shortest bond (to Th)", "isotope": "35Cl", "quadrupole_coupling_size_MHz": 9.31, "highest_NQR_line_MHz": 4.74}}}, "structure": {"cell": {"a": 6.576, "c": 18.757}, "sites": [["Ca", "3a", 0, 0, 0], ["Th", "3b", 0, 0, 0.5], ["Cl", "18f", 0.0038, 0.3284, 0.2496]], "relaxed_in": "r²SCAN+rVV10", "starting_structure": "a calculated one from the Alexandria database"}, "ground_state": {"method": "r²SCAN+rVV10", "program": "dft", "energy_above_hull_meV_per_atom": 54, "magnetic_order": "none"}, "notes_on_the_results": {"notes": ["By Löwdin's projections, Cl's p orbital along the axis of Vzz holds 1.74 electrons, and the two across it 1.85 each on average. These counts move charge from anions to cations, so they compare only between sites with like neighbours, and to about 0.03 electron. In our tests an imbalance of under 0.2 electron followed the gradient poorly."]}, "run_times": {"this_property": ["r²SCAN+rVV10 single point with electric field gradients (8 atoms, 196 k-points): 17 s on 4 vCPUs (Intel Xeon).", "r²SCAN+rVV10 single point (8 atoms, 196 k-points): 19 s on 4 vCPUs (Intel Xeon).", "Together these used 2.4 vCPU-minutes."]}}